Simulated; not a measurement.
{"formula": "MgRh4Ga3", "space_group": "R-3m", "property": "electron–phonon coupling and superconductivity", "method": {"name": "Harmonic phonons and their coupling to the electrons by linear response in r²SCAN, without spin–orbit coupling, and then the isotropic Eliashberg equations, with an assumed μ* of 0.13, the conventional value (arXiv:cond-mat/9604124), which we take at the phonons' root mean square energy", "program": "dft", "known_error": "In our tests on 39 superconductors it gave 0.3 to 5.5 times the measured transition temperature, and typically 1.3 times, on 20 its λ was typically 1.5 times the value inferred from experiment, and a few metals that hardly superconduct, or don't, got transitions of up to 12 K."}, "notes": ["The mesh of phonons stands for a supercell 12 Å wide. The electrons' smearing of 0.4 eV, with which the phonons were calculated, can hide a weak charge-density wave. For the sums over the Fermi surface, the phonons and their coupling were interpolated onto a much denser mesh.", "A transition temperature of zero means that none was found down to 0.1 K."], "caution": "Some of these results are doubtful; see the notes after them.", "structure": {"cell": {"a": 4.265, "c": 20.843}, "sites": [["Mg", "3a", 0, 0, 0], ["Rh", "6c", 0, 0, 0.1282], ["Rh", "6c", 0, 0, 0.3784], ["Ga", "3b", 0, 0, 0.5], ["Ga", "6c", 0, 0, 0.2533]], "relaxed_in": "r²SCAN", "starting_structure": "a guess, made by putting other elements into another crystal's structure, and relaxing or resizing it with learned potentials"}, "values": {"electron_phonon_coupling_lambda": 0.07, "lambda_by_the_element_that_moves": {"Mg": 0.01, "Rh": 0.04, "Ga": 0.03}, "three_lowest_branches_share_of_lambda_percent": 27, "most_strongly_coupled_share_of_the_zone_that_gives_half_of_lambda_percent": 30, "superconducting_temperature_K": 0.0, "superconducting_temperature_at_other_mu_star_K": {"0.10": 0, "0.16": 0}, "superconducting_temperature_anisotropic_K": 0.0, "sommerfeld_coefficient_with_phonon_enhancement_mJ_per_K2_per_mol_of_formula_units": 4.5, "states_of_both_spins_at_fermi_level_per_eV_per_atom": 0.22, "plasma_energy_eV": 4.7, "root_mean_square_fermi_speed_1e6_m_per_s": 0.71, "coupling_weighted_logarithmic_mean_phonon_energy_meV": 18, "coupling_weighted_root_mean_square_phonon_energy_meV": 22, "lambda_times_mean_square_phonon_energy_meV2": 36, "phonon_energy_below_which_half_of_lambda_lies_meV": 18, "highest_phonon_energy_meV": 42}, "ground_state": {"method": "r²SCAN", "program": "dft", "energy_above_hull_meV_per_atom": 0, "magnetic_order": "none"}, "notes_on_the_results": {"notes": ["The density of states is averaged over much less than 0.1 eV, and a mean over that range differs from it.", "With an eighth of the points on the mesh for the Fermi surface, λ comes out 2% lower. The density of states on the mesh for the Fermi surface is 3% above the converged one, so λ is probably about as much too high. The figure that is given for the states at the Fermi level is the converged one, and not the mesh's. The phonons' own mesh wasn't refined. At q = (0, 0, 1.5) and q = (0.5, 0, 0.5) in the reciprocal axes of the cell that is given, where a distortion would double the primitive cell, the phonons are merely interpolated, so an instability there could be missed."]}, "run_times": {"this_property": ["r²SCAN single point, 2 runs (8 atoms): 8 s (108 k-points) and 22 s (864 k-points) on 4 vCPUs (Intel Xeon).", "r²SCAN relaxation (8 atoms, 392 k-points, 3 steps): 18 s on 4 vCPUs (Intel Xeon).", "r²SCAN DFPT electron–phonon coupling with its ground state, Boltzmann resistivity and Eliashberg equations (8 atoms, 432 k-points, 16-point q-mesh, 8,192-point fine k- and q-mesh): 9.7 min on 60 vCPUs (Intel Xeon).", "Together these used 9.8 vCPU-hours."]}}